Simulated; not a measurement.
{"series": "A molecule breaks one of a surface atom's bonds (the etchant: HF; the proton's relay: none; the surface: Si₀.₅Ge₀.₅(100)-(2×1), with one H on each dimer atom; the site: 2; the bond: to *GeH (a dimer bond); the atom's bonds to the solid: 3)", "what_changes": "the atom's end groups", "about": "These values are gathered from the members' own records, and the series may have further members that aren't given here. A pair of members is compared in the methods that have both. The methods disagree on it if two put it in opposite orders, each by more than any stated margin, and it's otherwise too close to tell if one is within that margin. Signs are counted likewise. A percentage is null where the mean size is within the margin. Agreement between methods doesn't show that they're right.", "quantities": [{"quantity": "the barrier from the lowest earlier minimum on the surface to the saddle, in eV", "methods_and_checks": ["Plane-wave PAW DFT on slabs in the DFT code, with no zero-point terms. A learned potential proposed the structures, r²SCAN+rVV10 converged them, and any other method is a single point on those. Where 17 saddles from the same search were set against experiments, mostly for small molecules on silicon and metals, r²SCAN+rVV10's energy from the gas was off by 0.38 eV on average (70% of their mean size), and too low in 16. Against seven measured activation energies of eliminations from silanes, halodisilanes and germanes in the gas, r²SCAN+rVV10 with zero-point terms was off by 0.18 eV on average (8%), and missed our mark on the changes between like reactions (0.28 eV off, or about 100% of their mean size). On those molecules ωB97M-V (7%) and CCSD(T) (5%) met our marks. The highest step of one atom's removal didn't predict the measured activation energies of eight whole etches of Si and SiO₂, and missed our mark. Three of those, all by halogens or their atoms, had a stage for which no path to a stable product was found, and the other five were off by 0.8 eV on average (about 80%). RPBE has no dispersion term, so can put a state that dispersion binds, as it does a large adsorbed molecule, far too high. The methods' agreement is therefore also counted without it."], "members": [{"member": "F", "note": "Its own record lists a doubt.", "r²SCAN+rVV10": 1.37, "HSE06-D3(BJ)": 1.47, "rev-vdW-DF2": 1.29, "RPBE": 1.37, "ωB97M-V": 1.52}, {"member": "H", "note": "Its own record lists a doubt.", "r²SCAN+rVV10": 1.46, "HSE06-D3(BJ)": 1.55, "rev-vdW-DF2": 1.32, "RPBE": 1.39, "ωB97M-V": 1.62}], "agreement": {"margin": 0.03, "all methods but RPBE": {"on_each_member's_sign": {"agree": 2, "disagree": 0}, "on_each_pair's_order": {"agree": 0, "disagree": 0, "too_close_to_tell": 1}}, "all methods": {"on_each_member's_sign": {"agree": 2, "disagree": 0}, "on_each_pair's_order": {"agree": 0, "disagree": 0, "too_close_to_tell": 1}}, "HSE06-D3(BJ) against r²SCAN+rVV10": {"on_each_member's_sign": {"agree": 2, "disagree": 0}, "on_each_pair's_order": {"agree": 1, "disagree": 0}, "mean_difference": 0.095, "mean_absolute_difference_as_percent_of_the_mean_size": 6.7, "mean_absolute_difference_in_changes_between_members_as_percent_of_their_mean_size": 11.1}, "rev-vdW-DF2 against r²SCAN+rVV10": {"on_each_member's_sign": {"agree": 2, "disagree": 0}, "on_each_pair's_order": {"agree": 0, "disagree": 0, "too_close_to_tell": 1}, "mean_difference": -0.11, "mean_absolute_difference_as_percent_of_the_mean_size": 7.8, "mean_absolute_difference_in_changes_between_members_as_percent_of_their_mean_size": 66.7}, "ωB97M-V against r²SCAN+rVV10": {"on_each_member's_sign": {"agree": 2, "disagree": 0}, "on_each_pair's_order": {"agree": 1, "disagree": 0}, "mean_difference": 0.155, "mean_absolute_difference_as_percent_of_the_mean_size": 11.0, "mean_absolute_difference_in_changes_between_members_as_percent_of_their_mean_size": 11.1}, "RPBE against r²SCAN+rVV10": {"on_each_member's_sign": {"agree": 2, "disagree": 0}, "on_each_pair's_order": {"agree": 0, "disagree": 0, "too_close_to_tell": 1}, "mean_difference": -0.035, "mean_absolute_difference_as_percent_of_the_mean_size": 2.5, "mean_absolute_difference_in_changes_between_members_as_percent_of_their_mean_size": 77.8}}}, {"quantity": "the largest rise on the whole way from the reactants to the products, any desorption included, in eV", "methods_and_checks": ["Plane-wave PAW DFT on slabs in the DFT code, with no zero-point terms. A learned potential proposed the structures, r²SCAN+rVV10 converged them, and any other method is a single point on those. Where 17 saddles from the same search were set against experiments, mostly for small molecules on silicon and metals, r²SCAN+rVV10's energy from the gas was off by 0.38 eV on average (70% of their mean size), and too low in 16. Against seven measured activation energies of eliminations from silanes, halodisilanes and germanes in the gas, r²SCAN+rVV10 with zero-point terms was off by 0.18 eV on average (8%), and missed our mark on the changes between like reactions (0.28 eV off, or about 100% of their mean size). On those molecules ωB97M-V (7%) and CCSD(T) (5%) met our marks. The highest step of one atom's removal didn't predict the measured activation energies of eight whole etches of Si and SiO₂, and missed our mark. Three of those, all by halogens or their atoms, had a stage for which no path to a stable product was found, and the other five were off by 0.8 eV on average (about 80%). RPBE has no dispersion term, so can put a state that dispersion binds, as it does a large adsorbed molecule, far too high. The methods' agreement is therefore also counted without it."], "members": [{"member": "F", "note": "Its own record lists a doubt.", "r²SCAN+rVV10": 1.37, "HSE06-D3(BJ)": 1.47, "rev-vdW-DF2": 1.29, "RPBE": 1.37, "ωB97M-V": 1.52}, {"member": "H", "note": "Its own record lists a doubt.", "r²SCAN+rVV10": 1.46, "HSE06-D3(BJ)": 1.55, "rev-vdW-DF2": 1.32, "RPBE": 1.43, "ωB97M-V": 1.62}], "agreement": {"margin": 0.03, "all methods but RPBE": {"on_each_member's_sign": {"agree": 2, "disagree": 0}, "on_each_pair's_order": {"agree": 0, "disagree": 0, "too_close_to_tell": 1}}, "all methods": {"on_each_member's_sign": {"agree": 2, "disagree": 0}, "on_each_pair's_order": {"agree": 0, "disagree": 0, "too_close_to_tell": 1}}, "HSE06-D3(BJ) against r²SCAN+rVV10": {"on_each_member's_sign": {"agree": 2, "disagree": 0}, "on_each_pair's_order": {"agree": 1, "disagree": 0}, "mean_difference": 0.095, "mean_absolute_difference_as_percent_of_the_mean_size": 6.7, "mean_absolute_difference_in_changes_between_members_as_percent_of_their_mean_size": 11.1}, "rev-vdW-DF2 against r²SCAN+rVV10": {"on_each_member's_sign": {"agree": 2, "disagree": 0}, "on_each_pair's_order": {"agree": 0, "disagree": 0, "too_close_to_tell": 1}, "mean_difference": -0.11, "mean_absolute_difference_as_percent_of_the_mean_size": 7.8, "mean_absolute_difference_in_changes_between_members_as_percent_of_their_mean_size": 66.7}, "ωB97M-V against r²SCAN+rVV10": {"on_each_member's_sign": {"agree": 2, "disagree": 0}, "on_each_pair's_order": {"agree": 1, "disagree": 0}, "mean_difference": 0.155, "mean_absolute_difference_as_percent_of_the_mean_size": 11.0, "mean_absolute_difference_in_changes_between_members_as_percent_of_their_mean_size": 11.1}, "RPBE against r²SCAN+rVV10": {"on_each_member's_sign": {"agree": 2, "disagree": 0}, "on_each_pair's_order": {"agree": 1, "disagree": 0}, "mean_difference": -0.015, "mean_absolute_difference_as_percent_of_the_mean_size": 1.1, "mean_absolute_difference_in_changes_between_members_as_percent_of_their_mean_size": 33.3}}}, {"quantity": "the saddle's energy from the gas, in eV", "methods_and_checks": ["Plane-wave PAW DFT on slabs in the DFT code, with no zero-point terms. A learned potential proposed the structures, r²SCAN+rVV10 converged them, and any other method is a single point on those. Where 17 saddles from the same search were set against experiments, mostly for small molecules on silicon and metals, r²SCAN+rVV10's energy from the gas was off by 0.38 eV on average (70% of their mean size), and too low in 16. Against seven measured activation energies of eliminations from silanes, halodisilanes and germanes in the gas, r²SCAN+rVV10 with zero-point terms was off by 0.18 eV on average (8%), and missed our mark on the changes between like reactions (0.28 eV off, or about 100% of their mean size). On those molecules ωB97M-V (7%) and CCSD(T) (5%) met our marks. The highest step of one atom's removal didn't predict the measured activation energies of eight whole etches of Si and SiO₂, and missed our mark. Three of those, all by halogens or their atoms, had a stage for which no path to a stable product was found, and the other five were off by 0.8 eV on average (about 80%). RPBE has no dispersion term, so can put a state that dispersion binds, as it does a large adsorbed molecule, far too high. The methods' agreement is therefore also counted without it."], "members": [{"member": "F", "note": "Its own record lists a doubt.", "r²SCAN+rVV10": 0.99, "HSE06-D3(BJ)": 1.14, "rev-vdW-DF2": 0.96, "RPBE": 1.31, "ωB97M-V": 1.14}, {"member": "H", "note": "Its own record lists a doubt.", "r²SCAN+rVV10": 1.23, "HSE06-D3(BJ)": 1.35, "rev-vdW-DF2": 1.13, "RPBE": 1.43, "ωB97M-V": 1.4}], "agreement": {"margin": 0.03, "all methods but RPBE": {"on_each_member's_sign": {"agree": 2, "disagree": 0}, "on_each_pair's_order": {"agree": 1, "disagree": 0}}, "all methods": {"on_each_member's_sign": {"agree": 2, "disagree": 0}, "on_each_pair's_order": {"agree": 1, "disagree": 0}}, "HSE06-D3(BJ) against r²SCAN+rVV10": {"on_each_member's_sign": {"agree": 2, "disagree": 0}, "on_each_pair's_order": {"agree": 1, "disagree": 0}, "mean_difference": 0.135, "mean_absolute_difference_as_percent_of_the_mean_size": 12.2, "mean_absolute_difference_in_changes_between_members_as_percent_of_their_mean_size": 12.5}, "rev-vdW-DF2 against r²SCAN+rVV10": {"on_each_member's_sign": {"agree": 2, "disagree": 0}, "on_each_pair's_order": {"agree": 1, "disagree": 0}, "mean_difference": -0.065, "mean_absolute_difference_as_percent_of_the_mean_size": 5.9, "mean_absolute_difference_in_changes_between_members_as_percent_of_their_mean_size": 29.2}, "ωB97M-V against r²SCAN+rVV10": {"on_each_member's_sign": {"agree": 2, "disagree": 0}, "on_each_pair's_order": {"agree": 1, "disagree": 0}, "mean_difference": 0.16, "mean_absolute_difference_as_percent_of_the_mean_size": 14.4, "mean_absolute_difference_in_changes_between_members_as_percent_of_their_mean_size": 8.3}, "RPBE against r²SCAN+rVV10": {"on_each_member's_sign": {"agree": 2, "disagree": 0}, "on_each_pair's_order": {"agree": 1, "disagree": 0}, "mean_difference": 0.26, "mean_absolute_difference_as_percent_of_the_mean_size": 23.4, "mean_absolute_difference_in_changes_between_members_as_percent_of_their_mean_size": 50.0}}}, {"quantity": "the adsorption energy, in eV", "methods_and_checks": ["Plane-wave PAW DFT on slabs in the DFT code, with no zero-point terms. A learned potential proposed the structures, r²SCAN+rVV10 converged them, and any other method is a single point on those. Where 17 saddles from the same search were set against experiments, mostly for small molecules on silicon and metals, r²SCAN+rVV10's energy from the gas was off by 0.38 eV on average (70% of their mean size), and too low in 16. Against seven measured activation energies of eliminations from silanes, halodisilanes and germanes in the gas, r²SCAN+rVV10 with zero-point terms was off by 0.18 eV on average (8%), and missed our mark on the changes between like reactions (0.28 eV off, or about 100% of their mean size). On those molecules ωB97M-V (7%) and CCSD(T) (5%) met our marks. The highest step of one atom's removal didn't predict the measured activation energies of eight whole etches of Si and SiO₂, and missed our mark. Three of those, all by halogens or their atoms, had a stage for which no path to a stable product was found, and the other five were off by 0.8 eV on average (about 80%). RPBE has no dispersion term, so can put a state that dispersion binds, as it does a large adsorbed molecule, far too high. The methods' agreement is therefore also counted without it."], "members": [{"member": "F", "note": "Its own record lists a doubt.", "r²SCAN+rVV10": -0.39, "HSE06-D3(BJ)": -0.33, "rev-vdW-DF2": -0.33, "RPBE": -0.06, "ωB97M-V": -0.38}, {"member": "H", "note": "Its own record lists a doubt.", "r²SCAN+rVV10": -0.24, "HSE06-D3(BJ)": -0.19, "rev-vdW-DF2": -0.19, "RPBE": 0.04, "ωB97M-V": -0.21}], "agreement": {"margin": 0.03, "all methods but RPBE": {"on_each_member's_sign": {"agree": 2, "disagree": 0}, "on_each_pair's_order": {"agree": 1, "disagree": 0}}, "all methods": {"on_each_member's_sign": {"agree": 1, "disagree": 1}, "on_each_pair's_order": {"agree": 1, "disagree": 0}}, "HSE06-D3(BJ) against r²SCAN+rVV10": {"on_each_member's_sign": {"agree": 2, "disagree": 0}, "on_each_pair's_order": {"agree": 1, "disagree": 0}, "mean_difference": 0.055, "mean_absolute_difference_as_percent_of_the_mean_size": 17.5, "mean_absolute_difference_in_changes_between_members_as_percent_of_their_mean_size": 6.7}, "rev-vdW-DF2 against r²SCAN+rVV10": {"on_each_member's_sign": {"agree": 2, "disagree": 0}, "on_each_pair's_order": {"agree": 1, "disagree": 0}, "mean_difference": 0.055, "mean_absolute_difference_as_percent_of_the_mean_size": 17.5, "mean_absolute_difference_in_changes_between_members_as_percent_of_their_mean_size": 6.7}, "ωB97M-V against r²SCAN+rVV10": {"on_each_member's_sign": {"agree": 2, "disagree": 0}, "on_each_pair's_order": {"agree": 1, "disagree": 0}, "mean_difference": 0.02, "mean_absolute_difference_as_percent_of_the_mean_size": 6.3, "mean_absolute_difference_in_changes_between_members_as_percent_of_their_mean_size": 13.3}, "RPBE against r²SCAN+rVV10": {"on_each_member's_sign": {"agree": 1, "disagree": 1}, "on_each_pair's_order": {"agree": 1, "disagree": 0}, "mean_difference": 0.305, "mean_absolute_difference_as_percent_of_the_mean_size": 96.8, "mean_absolute_difference_in_changes_between_members_as_percent_of_their_mean_size": 33.3}}}, {"quantity": "the reaction energy, in eV", "methods_and_checks": ["Plane-wave PAW DFT on slabs in the DFT code, with no zero-point terms. A learned potential proposed the structures, r²SCAN+rVV10 converged them, and any other method is a single point on those. Where 17 saddles from the same search were set against experiments, mostly for small molecules on silicon and metals, r²SCAN+rVV10's energy from the gas was off by 0.38 eV on average (70% of their mean size), and too low in 16. Against seven measured activation energies of eliminations from silanes, halodisilanes and germanes in the gas, r²SCAN+rVV10 with zero-point terms was off by 0.18 eV on average (8%), and missed our mark on the changes between like reactions (0.28 eV off, or about 100% of their mean size). On those molecules ωB97M-V (7%) and CCSD(T) (5%) met our marks. The highest step of one atom's removal didn't predict the measured activation energies of eight whole etches of Si and SiO₂, and missed our mark. Three of those, all by halogens or their atoms, had a stage for which no path to a stable product was found, and the other five were off by 0.8 eV on average (about 80%). RPBE has no dispersion term, so can put a state that dispersion binds, as it does a large adsorbed molecule, far too high. The methods' agreement is therefore also counted without it."], "members": [{"member": "F", "note": "Its own record lists a doubt.", "r²SCAN+rVV10": -1.53, "HSE06-D3(BJ)": -1.34, "rev-vdW-DF2": -1.35, "RPBE": -0.93, "ωB97M-V": -1.57}, {"member": "H", "note": "Its own record lists a doubt.", "r²SCAN+rVV10": -1.19, "HSE06-D3(BJ)": -1.03, "rev-vdW-DF2": -1.07, "RPBE": -0.71, "ωB97M-V": -1.22}], "agreement": {"margin": 0.03, "all methods but RPBE": {"on_each_member's_sign": {"agree": 2, "disagree": 0}, "on_each_pair's_order": {"agree": 1, "disagree": 0}}, "all methods": {"on_each_member's_sign": {"agree": 2, "disagree": 0}, "on_each_pair's_order": {"agree": 1, "disagree": 0}}, "HSE06-D3(BJ) against r²SCAN+rVV10": {"on_each_member's_sign": {"agree": 2, "disagree": 0}, "on_each_pair's_order": {"agree": 1, "disagree": 0}, "mean_difference": 0.175, "mean_absolute_difference_as_percent_of_the_mean_size": 12.9, "mean_absolute_difference_in_changes_between_members_as_percent_of_their_mean_size": 8.8}, "rev-vdW-DF2 against r²SCAN+rVV10": {"on_each_member's_sign": {"agree": 2, "disagree": 0}, "on_each_pair's_order": {"agree": 1, "disagree": 0}, "mean_difference": 0.15, "mean_absolute_difference_as_percent_of_the_mean_size": 11.0, "mean_absolute_difference_in_changes_between_members_as_percent_of_their_mean_size": 17.6}, "ωB97M-V against r²SCAN+rVV10": {"on_each_member's_sign": {"agree": 2, "disagree": 0}, "on_each_pair's_order": {"agree": 1, "disagree": 0}, "mean_difference": -0.035, "mean_absolute_difference_as_percent_of_the_mean_size": 2.6, "mean_absolute_difference_in_changes_between_members_as_percent_of_their_mean_size": 2.9}, "RPBE against r²SCAN+rVV10": {"on_each_member's_sign": {"agree": 2, "disagree": 0}, "on_each_pair's_order": {"agree": 1, "disagree": 0}, "mean_difference": 0.54, "mean_absolute_difference_as_percent_of_the_mean_size": 39.7, "mean_absolute_difference_in_changes_between_members_as_percent_of_their_mean_size": 35.3}}}]}